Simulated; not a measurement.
{"formula": "Mg12Ga6Sn", "space_group": "R-3", "property": "electric field gradients and quadrupole couplings", "method": {"name": "r²SCAN", "program": "dft", "known_error": "In our tests on 74 crystals, 83 quadrupole couplings of various elements lay typically 10% from the measured ones, and within 25% four times in five, though small ones can be far off."}, "notes": ["The gradients are for atoms at rest. Vzz is the tensor's principal value of largest size. A coupling is the size of eQVzz/h, for the isotope's tabulated quadrupole moment Q (Stone, IAEA, INDC(NDS)-0833, 2021). A site's number counts its element's sites in the structure's order.", "Spin–orbit coupling is left out, which can move the gradients at and beside Sn. In our tests it moved some heavy elements' by next to nothing, and Bi's in Bi₂Se₃ by over half."], "caution": "Some of these results are doubtful; see the notes after them.", "structure": {"cell": {"a": 13.224, "c": 7.549}, "sites": [["Mg", "18f", 0.0031, 0.1384, 0.661], ["Mg", "18f", 0.0626, 0.5643, 0.6713], ["Ga", "18f", 0.0233, 0.274, 0.3332], ["Sn", "3a", 0, 0, 0]], "relaxed_in": "r²SCAN", "starting_structure": "a calculated one from the Alexandria database"}, "values": {"sites": {"Mg1": {"Vzz_1e21_V_per_m2": 0.36, "asymmetry": 0.48, "isotope": "25Mg", "quadrupole_coupling_size_MHz": 1.76, "highest_NQR_line_MHz": 0.506}, "Mg2": {"Vzz_1e21_V_per_m2": -0.48, "asymmetry": 0.69, "isotope": "25Mg", "quadrupole_coupling_size_MHz": 2.32, "highest_NQR_line_MHz": 0.645}, "Ga": {"Vzz_1e21_V_per_m2": 2.96, "asymmetry": 0.89, "Vzz_axis": "at 82° to its shortest bond (to Mg)", "isotope": "69Ga", "quadrupole_coupling_size_MHz": 12.2, "highest_NQR_line_MHz": 6.87}, "Sn": {"Vzz_1e21_V_per_m2": -2.35, "asymmetry": 0.0}}}, "ground_state": {"method": "r²SCAN", "program": "dft", "energy_above_hull_meV_per_atom": 93, "magnetic_order": "none"}, "notes_on_the_results": {"notes": ["By Löwdin's projections, Ga's p orbital along the axis of Vzz holds 0.85 electrons, and the two across it 1.08 each on average. These counts move charge from anions to cations, so they compare only between sites with like neighbours, and to about 0.03 electron. In our tests such counts followed large changes of a gradient, but not always those of about 10%.", "At Mg1, Mg2 and Sn, a coarser mesh of k-points may change the gradient by up to a quarter, or by 0.04 × 10²¹ V/m² where it is small.", "Where the asymmetry is near 1, Vzz's sign and axis say little."]}, "run_times": {"this_property": ["r²SCAN single point with electric field gradients, 2 runs (19 atoms): 16 s (500 k-points) and 20 s (256 k-points) on 16 vCPUs.", "r²SCAN single point (19 atoms, 256 k-points): 26 s on 16 vCPUs (Intel Xeon).", "Together these used 17 vCPU-minutes."]}}